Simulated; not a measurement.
{"formula": "FeNi6Cu", "space_group": "P4/mmm", "property": "plasma frequency and Fermi velocity", "method": {"name": "r²SCAN", "program": "The DFT code and BoltzTraP2 26.3.1", "known_error": "In our tests on 28 metals, its plasma frequencies missed the measured ones by 13% in the median and were mostly too high, most of all in the magnets Fe and FeSn, at 1.7 and 2.6 times the measured."}, "notes": ["BoltzTraP2 interpolated the bands from 224 irreducible k-points. The sums over the Fermi surface are at 300 K, without spin–orbit coupling. The plasma frequency is Drude's, unscreened. All electrons are taken to have one mean free path λ, which isn't calculated. Correlations that make electrons heavier are left out.", "These are the figures of the magnetic order that is given, and can change much with that order.", "The remaining notes are on the crystal's structure and ground state.", "r²SCAN puts the magnetic metals Cr, Fe and Co too low in energy beside many of their compounds, so one that has been made can seem unstable, most of all where that element is among its competing phases.", "r²SCAN can give a metal moments that are too large, or that the real one lacks, and can choose the wrong order."], "structure": {"cell": {"a": 3.507, "c": 6.996}, "sites": [["Fe", "1a", 0, 0, 0], ["Ni", "1c", 0.5, 0.5, 0], ["Ni", "1d", 0.5, 0.5, 0.5], ["Ni", "4i", 0, 0.5, 0.248], ["Cu", "1b", 0, 0, 0.5]], "relaxed_in": "r²SCAN", "starting_structure": "a calculated one from the Alexandria database"}, "values": {"plasma_frequency_eV": 6.12, "rms_fermi_velocity_1e5_m_per_s": 4.58, "resistivity_times_mean_free_path_1e-16_ohm_m2": 8.12, "lowest_plasma_frequency_eV": 6.09, "highest_plasma_frequency_eV": 6.13, "resistivity_times_mean_free_path_along_best_axis_1e-16_ohm_m2": 7.83, "resistivity_times_mean_free_path_along_worst_axis_1e-16_ohm_m2": 8.76, "spin_polarisation_of_current_percent": 62}, "ground_state": {"method": "r²SCAN", "program": "dft", "energy_above_hull_meV_per_atom": 24, "magnetic_order": "ferromagnetic"}, "notes_on_the_results": {"notes": ["The plasma frequency is 6.13 eV in the ab plane and 6.09 along c, with a root mean square of 6.12.", "The resistivity times λ is 7.83 × 10⁻¹⁶ Ω m² in the ab plane and 8.76 along c, with a harmonic mean of 8.12.", "The mean plasma frequency is 5.50 eV for the majority spin and 2.68 eV for the minority spin, which add in squares. In these sums the two spins have 0.15 and 0.59 states per eV and atom, with root-mean-square velocities of 9.19 and 2.24 × 10⁵ m/s. With one relaxation time, the current's spin polarisation is 62%, in favour of the majority spin."]}, "run_times": {"this_property": ["r²SCAN single point with band energies, 3 runs (8 atoms, 980 k-points, spin-polarised): from 13 s (bands at 105 k-points) to 25 s (bands at 320 k-points) on 16 vCPUs (AMD EPYC), summing to 56 s.", "BoltzTraP2, band interpolation and Boltzmann transport, 2 runs (8 atoms): 41 s (19 bands, 224 irreducible k-points) and 44 s (17 bands, 105 irreducible k-points) on 4 vCPUs (Intel Xeon).", "Together these used 21 vCPU-minutes."]}}